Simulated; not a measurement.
{"formula": "Sc2Mo2Ge2C", "space_group": "C2/m", "property": "relaxed structure and formation energy", "method": {"name": "r²SCAN", "program": "dft", "known_error": "On alloys and other crystals with few anions or none in our tests, it missed measured formation enthalpies by 0.05 eV per atom and volumes by 1.5% on average. Its competing phases and elements may have used any of our builds. Put on one zero, their energies agreed within 0.13 meV per atom in nine of ten, but about one magnetic run in fifty ended in another state."}, "notes": ["A learned potential took the relaxation's first steps, and DFT finished it. No distortion of lower symmetry was looked for, except any that an order of spins or orbitals brings, so the crystal may be unstable against one.", "The hull is built from a list of measured and predicted phases of these elements, in the same method. Most of those were relaxed by a learned potential and then loosely by DFT, which in a few left the potential's cell as it was.", "In our tests the cohesive energies of 22 transition metals missed by 0.4 eV per atom on average, and a compound carries its elements' errors in proportion.", "The states at the Fermi level are averaged over about 0.1 eV.", "The formation energy is relative to hcp Sc (ferromagnetic in r²SCAN, unlike the real metal; the moments lower that metal by about 40 meV per Sc atom), bcc Mo, diamond Ge and graphite.", "Our list of phases has no other structure of this formula, so none was compared."], "structure": {"cell": {"a": 11.059, "b": 3.611, "c": 6.908, "beta": 123.3}, "sites": [["Sc", "4i", 0.437, 0, 0.7246], ["Mo", "4i", 0.2024, 0, 0.0833], ["Ge", "4i", 0.1353, 0, 0.6419], ["C", "2a", 0, 0, 0]], "relaxed_in": "r²SCAN", "before_relaxation": {"source": "a calculated one from the Alexandria database", "space_group": "C2/m", "cell": {"a": 11.155, "b": 3.609, "c": 6.938, "beta": 123.03}, "sites": [["Sc", "4i", 0.4394, 0, 0.7276], ["Mo", "4i", 0.2015, 0, 0.0829], ["Ge", "4i", 0.1359, 0, 0.6404], ["C", "2a", 0, 0, 0]]}}, "values": {"formation_energy_eV_per_atom": -0.537, "energy_above_hull_meV_per_atom": 63, "cohesive_energy_eV_per_atom": 5.49, "band_gap_eV": 0.0, "states_at_fermi_level_per_eV_per_atom": 0.23, "unenhanced_sommerfeld_coefficient_mJ_per_K2_per_mol_of_atoms": 0.54, "density_g_per_cm3": 6.32, "volume_Å3_per_atom": 16.47, "magnetic_order": "none", "dimensions_of_bonding": 3, "is_polar": false, "nearest_neighbours_Å": {"Mo–C": 1.98, "Sc–C": 2.43, "Mo–Ge": 2.52}, "neighbours": {"Sc": "2 C at 2.43 Å (96° apart), 5 Ge (2 at 2.84, 1 at 3.06 and 2 at 3.13 Å), 5 Mo (2 at 3.11, 2 at 3.17 and 1 at 3.44 Å) and 1 Sc at 3.26 Å", "Mo": "1 C at 1.98 Å, 3 Ge (2 at 2.52 and 1 at 2.71 Å), 2 Mo at 2.65 Å and 5 Sc (2 at 3.11, 2 at 3.17 and 1 at 3.44 Å)", "Ge": "3 Mo (2 at 2.52 and 1 at 2.71 Å), 1 Ge at 2.52 Å and 5 Sc (2 at 2.84, 1 at 3.06 and 2 at 3.13 Å)", "C": "2 Mo at 1.98 Å (180° apart) and 4 Sc at 2.43 Å [CMo₂Sc₄ octahedron, angles 84 to 96°]"}, "lowest_mixture_of_other_formulas": [{"formula": "Sc4Mo2Ge3C3", "space_group": "C2/c", "share_of_atoms": 0.556, "formation_energy_eV_per_atom": -0.682, "structure_is_from": "OQMD"}, {"formula": "Sc2Mo3Ge4", "space_group": "Pnma", "share_of_atoms": 0.278, "formation_energy_eV_per_atom": -0.572, "structure_is_from": "the Materials Project"}, {"formula": "Mo", "share_of_atoms": 0.1}, {"formula": "Sc10Ge6C", "space_group": "P-31m", "share_of_atoms": 0.066, "formation_energy_eV_per_atom": -0.94, "structure_is_by_analogy": true}], "energy_above_that_mixture_meV_per_atom": 63}, "notes_on_the_results": {"notes": ["No lower state came from starting with parallel spins.", "Its electrons could fill whole bands, but these overlap the next by at least 0.78 eV."]}, "run_times": {"relaxation_and_ground_state": ["The learned potential PET-MAD, first guess at the structure, which DFT may not use (7 atoms): 10 s on 4 vCPUs (AMD EPYC).", "r²SCAN single point, 5 runs (7 atoms): from 10 s (80 k-points, spin-polarised) to 18 s (288 k-points, light settings) on 4 vCPUs (AMD EPYC), summing to 66 s.", "r²SCAN relaxation (7 atoms, 360 k-points, 7 steps): 13 s on 16 vCPUs (AMD EPYC).", "r²SCAN single point with band energies, 2 runs (7 atoms, 432 k-points): 7 s (bands at 482 k-points) and 25 s (bands at 1,946 k-points) on 16 vCPUs (AMD EPYC).", "r²SCAN single point with band energies, 2 runs (7 atoms, 432 k-points): 10 s (bands at 60 k-points) and 21 s (bands at 45 k-points) on 4 vCPUs (AMD EPYC).", "Together these used 19 vCPU-minutes."]}}